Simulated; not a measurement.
{"formula": "SnNb3(PO4)6", "space_group": "R3", "property": "refractive index and optical absorption", "method": {"name": "r²SCAN by independent particles, moved to HSE06's gap, without excitons, local fields, phonons or spin–orbit coupling", "program": "dft", "known_error": "We have no test on magnets, and in our tests on 54 other crystals with direct gaps over 1.2 eV, it missed the refractive index measured below the gap by 3% on average."}, "notes": ["Spin–orbit coupling, which is left out, may change the gap and this spectrum.", "The onsets share the error of HSE06's gap. In our one test on a magnet of a 4d or 5d metal HSE06's gap was about 2 eV wider than the measured one, and in 44 magnetic insulators of 3d metals it missed by 0.7 eV on average.", "Coordinates of k are in the reciprocal axes of the conventional cell.", "The remaining notes are on the crystal's structure and ground state.", "r²SCAN can choose the wrong magnetic order, or give one to a crystal that really has none."], "caution": "Some of these results are doubtful; see the notes after them.", "structure": {"cell": {"a": 8.706, "c": 22.192}, "sites": [["Sn", "3a", 0, 0, -0.0005], ["Nb", "3a", 0, 0, 0.216], ["Nb", "3a", 0, 0, 0.4991], ["Nb", "3a", 0, 0, 0.7143], ["P", "9b", 0.0049, 0.2839, 0.1056], ["P", "9b", 0.0022, 0.7153, 0.6076], ["O", "9b", 0.0101, 0.8211, 0.5512], ["O", "9b", 0.0092, 0.819, 0.2651], ["O", "9b", 0.0484, 0.2138, 0.7636], ["O", "9b", 0.0589, 0.2152, 0.0513], ["O", "9b", 0.1546, 0.4757, 0.1162], ["O", "9b", 0.158, 0.4789, 0.8291], ["O", "9b", 0.1637, 0.707, 0.3297], ["O", "9b", 0.1773, 0.7184, 0.6123]], "relaxed_in": "r²SCAN", "starting_structure": "a guess, made by putting other elements into another crystal's structure, and relaxing or resizing it with learned potentials"}, "values": {"refractive_index_at_long_wavelengths": 2.09, "electronic_permittivity": 4.38, "refractive_index_at_589_nm": 1.56, "refractive_index_at_589_nm_by_polarisation": {"across c": 1.67, "along c": 1.32}, "birefringence_at_long_wavelengths": 0.274, "birefringence_at_589_nm": 0.345, "abbe_number": null, "onset_of_direct_absorption_at_1_per_μm_eV": 1.06, "onset_above_band_gap_eV": 0.01, "onset_of_direct_absorption_at_10_per_μm_eV": 1.07, "direct_absorption_at_589_nm_per_μm": 0, "efficiency_of_an_ideal_solar_cell_0.5_μm_thick_by_direct_absorption_percent": 17.9}, "ground_state": {"method": "r²SCAN", "program": "dft", "energy_above_hull_meV_per_atom": 0, "magnetic_order": "ferromagnetic"}, "notes_on_the_results": {"notes": ["Every transition is moved up by 0.87 eV, which makes the least direct gap 1.06 eV, as in HSE06. That is also its band gap, to within 0.02 eV.", "The transition across r²SCAN's least direct gap, at a point near k = (0.34, −0.2, 0.17), is weak: its Kane energy 2|p|²/m is 0.02 eV, as a mean over polarisations (0.03 across c and 0.02 along c). No transition at that point up to 3.0 eV higher has a mean Kane energy of 1 eV. But absorption is strong just above that gap, so the transition across the least direct gap doesn't describe the edge.", "Up to 8 eV, the mean ε₂, smoothed, has peaks of 6.1 at 1.2 eV and 3.8 at 5.4 eV.", "The mean index rises by 0.2887 from 656 to 486 nm, for an Abbe number of 2.0, which doesn't count, since the crystal absorbs at or near those wavelengths.", "Sunlight (AM1.5G) offers 45.9 mA/cm² above the band gap of 1.05 eV, of which a film 500 nm thick on a mirror, with no reflection at its front, absorbs 26.3. With only the radiative loss of a perfect absorber with that gap, a film's efficiency would be 17.9%. That is as uncertain as the absorption near the edge.", "The shift exceeds the gap that it corrects, so the strength of the absorption near the edge is uncertain. Where that absorption is strong, the index is uncertain too, even at long wavelengths. In a magnet one shift for all transitions is crude, and those within an ion's own shell, which colour many such crystals, are missing.", "HSE06 can hold up moments and open a false gap in a compound of a 4d or 5d metal that is really a metal, as many ruthenates and molybdates are.", "The remaining notes are on the crystal's structure and ground state.", "Without a U, the gap in r²SCAN of a compound with moments on an open d shell can be several times too narrow."]}, "run_times": {"this_property": ["HSE06 single point with band energies (34 atoms, 16 k-points, bands at 5 k-points, spin-polarised): 2.8 min on 16 vCPUs (AMD EPYC).", "r²SCAN single point with independent-particle optics, 2 runs (34 atoms, 98 k-points, spin-polarised): 76 s (1 k-point for the optics, 55 empty bands) and 14 min (118 empty bands) on 16 vCPUs (AMD EPYC).", "Together these used 4.7 vCPU-hours."]}}